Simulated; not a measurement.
{"material": "amorphous Ge₁₇In₁₂Ag₅Te₆₆", "nominal_atomic_percent": {"Ag": 5.0, "Ge": 17.0, "In": 12.0, "Te": 66.0}, "how_its_cells_were_made": "The learned potential PET-MAD-S 1.6 cooled 6 melts of about 100 atoms (starting temperature 900 to 1000 K) at 6.7 to 8.1 K/ps, under 1 GPa and with its pressure corrected to DFT's, to 45% of their starting temperature, and then to 300 K in a few ps. VASP, in r²SCAN+rVV10 without spin, then relaxed each glass's atoms and volume at 0 K. The melts were cooled under a load, which was chosen to bring six trial glasses near their measured densities. So fast a quench leaves more disorder than a real glass has, and the composition may really crystallise or unmix.", "cell": "Number 4 of 6. One cell's values scatter about the glass's.", "atoms_in_the_cell": {"Ag": 5, "Ge": 17, "In": 13, "Te": 67}, "structure": {"method": "A learned potential's quench, last relaxed in r²SCAN+rVV10 by our DFT code.", "cubic_cell_side_angstrom": 15.095, "positions_angstrom": {"Ag": [[1.56, 8.33, 1.95], [10.19, 5.32, 2.15], [10.6, 10.2, 8.12], [0.84, 2.53, 11.84], [9.15, 1.82, 8.75]], "Ge": [[3.9, 7.53, 3.34], [3.39, 6.42, 8.84], [7.81, 4.15, 14.28], [14.96, 7.58, 5.25], [1.85, 6.62, 12.49], [13.27, 2.33, 8.88], [12.29, 8.98, 3.16], [8.11, 9.95, 14.67], [8.55, 5.72, 5.29], [13.91, 3.95, 5.92], [11.72, 2.32, 12.29], [3.23, 14.35, 10.5], [9.87, 13.63, 14.52], [6.55, 1.31, 10.3], [3.91, 3.12, 0.83], [0.15, 9.59, 13.0], [10.6, 6.48, 13.09]], "In": [[0.0, 10.59, 9.17], [14.9, 13.75, 12.08], [2.45, 14.96, 14.99], [9.08, 1.87, 2.02], [7.27, 9.28, 10.67], [7.34, 9.86, 4.9], [3.69, 0.19, 3.56], [3.38, 10.15, 6.89], [7.1, 5.32, 9.09], [5.43, 0.17, 6.89], [6.96, 13.01, 12.98], [1.71, 2.14, 6.35], [0.41, 1.73, 2.79]], "Te": [[2.81, 2.97, 3.83], [13.48, 2.96, 1.37], [5.76, 6.1, 5.06], [5.57, 0.32, 12.51], [11.66, 8.57, 14.36], [5.78, 13.39, 4.44], [5.0, 0.59, 0.95], [5.08, 4.16, 13.66], [13.43, 0.28, 13.85], [2.48, 13.06, 12.89], [12.36, 6.94, 1.47], [12.29, 13.27, 0.37], [2.68, 14.66, 6.51], [10.13, 9.32, 10.76], [11.37, 0.59, 9.89], [4.96, 4.4, 7.36], [7.59, 4.28, 1.91], [5.17, 10.1, 3.02], [4.33, 2.03, 9.18], [1.54, 2.48, 14.56], [11.15, 6.69, 10.56], [5.95, 10.38, 13.0], [2.43, 7.59, 5.75], [14.79, 9.63, 3.63], [13.48, 3.91, 11.09], [10.84, 10.91, 2.07], [7.77, 12.59, 0.67], [10.7, 12.55, 4.3], [6.56, 2.14, 5.13], [0.7, 4.33, 7.74], [1.97, 5.69, 1.48], [2.55, 11.69, 9.12], [11.08, 4.21, 14.23], [13.83, 13.48, 7.11], [2.61, 4.71, 10.86], [8.04, 6.69, 13.36], [1.24, 14.14, 2.35], [14.48, 7.1, 13.33], [6.67, 8.29, 1.24], [8.81, 8.02, 3.34], [11.72, 4.24, 7.41], [0.49, 7.85, 9.39], [0.75, 0.38, 10.07], [9.31, 1.04, 14.45], [9.33, 3.04, 6.31], [2.48, 9.09, 11.86], [13.64, 11.2, 11.54], [9.59, 12.92, 12.02], [13.2, 10.76, 7.14], [3.28, 11.79, 4.66], [0.1, 11.01, 0.09], [11.1, 8.14, 5.27], [8.22, 0.1, 4.14], [8.85, 6.97, 7.69], [5.49, 7.07, 10.71], [6.57, 11.11, 8.61], [2.69, 10.54, 0.83], [11.34, 14.56, 7.27], [8.09, 3.38, 10.89], [7.49, 14.53, 8.7], [14.37, 5.47, 3.79], [3.68, 6.5, 14.49], [14.19, 1.4, 5.35], [5.86, 8.77, 7.12], [8.88, 11.68, 6.43], [11.43, 2.97, 3.26], [13.59, 7.44, 7.51]]}}, "density": {"method": "The volume that VASP's r²SCAN+rVV10 gave after the learned potential's quench.", "known_error": "It was about 4% under the measured density in 32 chalcogenide glasses and films.", "g_per_cm3": 5.7}, "thermal_conductivity": {"method": "Calculated by the harmonic theory of Allen and Feldman, in r²SCAN+rVV10 without spin, by our plane-wave PAW DFT code. That relaxed the cell's atoms again at its volume, to 0.003 eV/Å, and found its force constants by perturbation theory, at 420 eV and Γ. They were interpolated to 4×4×4 wavevectors, with the long-ranged forces of the Born charges. A mode's diffusivity sums its couplings to the others by the heat flux, and we gave that sum's delta function a Gaussian's standard deviation of 0.28 meV, which is four spacings of the lower half of the modes. The modes have Bose–Einstein statistics, and the structure is frozen at every temperature. Anharmonicity, the long free paths of sound waves, any electrons' heat and a film's interfaces are left out.", "known_error": "It usually reads low, and it failed its check on changes. For about 35 chalcogenide glasses and films at room temperature, it gave a median of about 0.75 of the measured value, and 0.6 to 1.15 for eight in ten. Most bulk selenides read about 0.7, as did Ge₂Sb₂Te₅, the best-measured film, while one laboratory's films and two Te-rich glasses mostly read high. It followed the changes among bulk Ge–Ga–Se glasses, but among like tellurides it did worse than assuming none. Other temperatures are unchecked, and many such glasses soften or crystallise below 600 K.", "at_300_k_w_per_m_k": 0.138, "along_x_y_and_z_at_300_k_w_per_m_k": [0.132, 0.14, 0.143], "by_temperature_w_per_m_k": {"100 K": 0.131, "150 K": 0.135, "200 K": 0.137, "250 K": 0.138, "300 K": 0.138, "400 K": 0.139, "500 K": 0.139, "600 K": 0.139}}, "dielectric_response": {"method": "Perturbation theory in r²SCAN+rVV10 by our DFT code, on one shifted k-point, with the ions' part from the harmonic modes at Γ. One soft mode can dominate that part in a cell.", "known_error": "These weren't checked against measurements, and defect levels in a quenched cell's gap can inflate them. In 99 chalcogenide cells the electronic constant was a median 6% above that of a method in VASP, and the static one 9%. In this cell, the program warned that the k-points may be too few for this response.", "electronic_dielectric_constant": 15.5, "static_dielectric_constant": 29.8, "mean_born_charges_e": {"Ag": 0.98, "Ge": 2.41, "In": 2.79, "Te": -1.23}}, "run_times": ["r²SCAN+rVV10 relaxation, perturbation theory with a field and Allen–Feldman sums in our DFT code (102 atoms): 4,867 s on 16 vCPUs (AMD EPYC)."]}